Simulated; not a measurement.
{"formula": "YOF", "space_group": "P4/nmm", "property": "Seebeck coefficient against doping and temperature", "of": {"carriers": "holes"}, "method": {"name": "Boltzmann equation at a constant relaxation time, on r²SCAN's bands with spin–orbit coupling", "program": "The DFT code and BoltzTraP2 26.3.1"}, "notes": ["BoltzTraP2 interpolated the bands from 273 k-points that symmetry leaves distinct, and misses further points near the edges by about 1 meV.", "Each mass is that of one parabolic band with as many holes and the same conductivity or Seebeck coefficient.", "While one sign of carrier conducts, the coefficient depends on how the relaxation time changes with energy, and not on its length. The second set of values has scattering in proportion to the density of states, which in doped crystals missed measurements by more, nearly always falling short, and sometimes had the wrong sign.", "Doping only moves the Fermi level in the static crystal's bands, which is crude at 10²¹ per cm³. Phonon drag and polarons are left out, and whether the crystal can be so doped or so heated isn't calculated.", "The remaining notes are on the crystal's structure and ground state.", "A real form can lie above another if it is made at high pressure or temperature. DFT can also misrank two forms, as r²SCAN puts rutile above anatase, and hcp Co above bcc.", "The gap in r²SCAN is typically 20 to 30% too narrow, by our tests."], "caution": "Some of these results are doubtful; see the notes after them.", "structure": {"origin_choice": 2, "cell": {"a": 3.833, "c": 5.45}, "sites": [["Y", "2c", 0.25, 0.25, 0.2113], ["O", "2a", 0.75, 0.25, 0], ["F", "2b", 0.75, 0.25, 0.5]], "relaxed_in": "r²SCAN", "starting_structure": "a calculated one from the Materials Project"}, "values": {"net_doping_per_cm3": [1e+18, 1e+19, 1e+20, 1e+21], "seebeck_coefficient_microvolt_per_K": {"300 K": [773, 575, 377, 185], "600 K": [839, 641, 443, 245], "900 K": [870, 672, 474, 275]}, "seebeck_coefficient_with_scattering_by_density_of_states_microvolt_per_K": {"300 K": [732, 534, 338, 161], "600 K": [820, 622, 424, 231], "900 K": [864, 665, 467, 271]}, "seebeck_coefficient_by_axis_microvolt_per_K": {"a": {"300 K": [774, 576, 378, 186], "600 K": [840, 642, 443, 246], "900 K": [871, 672, 474, 276]}, "c": {"300 K": [729, 531, 334, 150], "600 K": [810, 612, 414, 220], "900 K": [846, 648, 450, 252]}}, "conductivity_over_relaxation_time_1e18_per_ohm_m_s": {"300 K": [0.015, 0.15, 1.5, 15], "600 K": [0.014, 0.14, 1.4, 14], "900 K": [0.013, 0.13, 1.3, 13]}, "conductivity_over_relaxation_time_by_axis_1e18_per_ohm_m_s": {"a": {"300 K": [0.022, 0.22, 2.2, 22], "600 K": [0.021, 0.21, 2.1, 21], "900 K": [0.02, 0.2, 2.0, 19]}, "c": {"300 K": [0.00097, 0.0097, 0.095, 0.79], "600 K": [0.00068, 0.0068, 0.068, 0.63], "900 K": [0.00056, 0.0056, 0.056, 0.54]}}, "fermi_level_below_the_valence_band_top_eV": {"300 K": [-0.17, -0.11, -0.05, 0.02], "600 K": [-0.39, -0.27, -0.15, -0.02], "900 K": [-0.62, -0.45, -0.27, -0.08]}, "conductivity_mass_in_electron_masses": {"300 K": [1.8, 1.9, 1.9, 1.9], "600 K": [2.0, 2.0, 2.0, 2.0], "900 K": [2.1, 2.1, 2.1, 2.1]}, "seebeck_mass_in_electron_masses": {"300 K": [8.7, 8.7, 8.7, 8.4], "600 K": [7.3, 7.3, 7.3, 7.0], "900 K": [6.2, 6.2, 6.2, 6.0]}, "highest_power_factor_over_relaxation_time_1e10_W_per_m_K2_s": {"300 K": 51, "600 K": 85, "900 K": 99}, "doping_at_that_power_factor_per_cm3": {"300 K": 1e+21, "600 K": 1e+21, "900 K": 1e+21}, "seebeck_coefficient_at_that_power_factor_microvolt_per_K": {"300 K": 185, "600 K": 245, "900 K": 275}, "gap_of_these_bands_eV": 5.59}, "ground_state": {"method": "r²SCAN", "program": "dft", "energy_above_hull_meV_per_atom": 17, "magnetic_order": "none"}, "notes_on_the_results": {"notes": ["The bands have a gap of 5.59 eV, against a gap of 5.59 eV without spin–orbit coupling.", "Within 0.3 eV of their top, the valence bands have maxima at a point near k = (0.24, 0.24, 0.5) (4 valleys) and at Z (one valley, 0.16 eV lower). Here k is in the reciprocal axes of the conventional cell. Valleys with a barrier of under 15 meV between them count as one.", "The values without an axis are for grains of all orientations side by side. It can conduct under 5% as well along c as it does at best, so the coefficient there is of little use.", "The highest power factor is sought among the dopings of 10¹⁷ to 10²¹ per cm³ that give the coefficient the carriers' own sign, and leave the Fermi level within 0.5 eV of the gap. At 300, 600 and 900 K it is still rising at one of those limits.", "The remaining notes are on the crystal's structure and ground state.", "The crystal lies 17 meV per atom above another structure of this formula, a measured one (COD 2106385) in space group R-3m."], "on_the_method": {"known_error": "In our only tests with gaps over 1 eV in r²SCAN, on three oxides and TiCoSb, whose gaps reach 2.2 eV, it fell short of all 14 measured coefficients, typically by a third."}}, "run_times": {"this_property": ["r²SCAN+SOC single point with band energies, 2 runs (6 atoms, 108 k-points): 6 s (bands at 19 k-points) and 9 s (bands at 60 k-points) on 4 vCPUs (AMD EPYC).", "r²SCAN+SOC single point with band energies (6 atoms, 108 k-points, bands at 234 k-points): 10 s on 16 vCPUs (AMD EPYC).", "BoltzTraP2, band interpolation and Boltzmann transport (6 atoms, 8 bands, 273 irreducible k-points): 7 s on 4 vCPUs (AMD EPYC).", "BoltzTraP2, band interpolation and search for valleys (6 atoms, 8 bands, 273 irreducible k-points): 3 s on 4 vCPUs (AMD EPYC).", "Together these used 4.3 vCPU-minutes."]}}